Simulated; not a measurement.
{"formula": "Ti4NbCo", "space_group": "P4/mmm", "property": "relaxed structure and formation energy", "method": {"name": "r²SCAN", "program": "dft", "known_error": "On magnetic metals in our tests, it missed measured formation enthalpies by 0.08 eV per atom and volumes by 2% on average. Its competing phases and elements may have used any of our builds. Put on one zero, their energies agreed within 0.13 meV per atom in nine of ten, but about one magnetic run in fifty ended in another state."}, "notes": ["A learned potential took the relaxation's first steps, and DFT finished it. No distortion of lower symmetry was looked for, except any that an order of spins or orbitals brings, so the crystal may be unstable against one.", "The hull is built from a list of measured and predicted phases of these elements, in the same method. Most of those were relaxed by a learned potential and then loosely by DFT, which in a few left the potential's cell as it was.", "In our tests the cohesive energies of 22 transition metals missed by 0.4 eV per atom on average, and a compound carries its elements' errors in proportion.", "The states at the Fermi level are averaged over about 0.1 eV.", "A label such as Ti1 counts that element's sites, in the structure's order.", "The formation energy is relative to ω-Ti (lower in r²SCAN than its usual form), bcc Nb and ferromagnetic fcc Co (lower in r²SCAN than its usual form).", "Our list of phases has no other structure of this formula, so none was compared.", "r²SCAN puts the magnetic metals Cr, Fe and Co too low in energy beside many of their compounds, so one that has been made can seem unstable, most of all where that element is among its competing phases. In our tests, the formation energies of CoSb, Co₂P, Zr₂Co, HfCo₂, FeGe, FeSi and Cr₃Si lay about 0.1 to 0.2 eV per atom above measured ones, but those of Pt's alloys with Cr or Fe (CrPt₃, FePt, FePt₃ and Fe₃Pt) lay about as far below.", "r²SCAN can give a metal moments that are too large, or that the real one lacks, and can choose the wrong order."], "caution": "Some of these results are doubtful; see the notes after them.", "values": {"formation_energy_eV_per_atom": -0.065, "energy_above_hull_meV_per_atom": 71, "cohesive_energy_eV_per_atom": 5.05, "band_gap_eV": 0.0, "states_at_fermi_level_per_eV_per_atom": 1.11, "unenhanced_sommerfeld_coefficient_mJ_per_K2_per_mol_of_atoms": 2.62, "density_g_per_cm3": 5.92, "volume_Å3_per_atom": 16.04, "magnetic_order": "ferromagnetic", "kind_of_order_is_decided_in_this_method": false, "net_moment_μB_per_formula_unit": 0.48, "dimensions_of_bonding": 3, "is_polar": false, "nearest_neighbours_Å": {"Ti–Co": 2.58, "Ti–Ti": 2.82, "Ti–Nb": 2.96}, "neighbours": {"Ti1": "4 Co at 2.58 Å and 9 Ti (4 at 2.82, 4 at 2.96 and 1 at 3.01 Å)", "Ti2": "8 Ti (4 at 2.82 and 4 at 2.96 Å) and 4 Nb at 2.96 Å", "Nb": "8 Ti at 2.96 Å and 4 Nb at 2.96 Å [cuboctahedron]", "Co": "8 Ti at 2.58 Å and 4 Co at 2.96 Å"}, "lowest_mixture_of_other_formulas": [{"formula": "Ti", "share_of_atoms": 0.5}, {"formula": "TiCo", "space_group": "Pm-3m", "share_of_atoms": 0.333, "formation_energy_eV_per_atom": -0.408, "structure_is_from": "the Materials Project"}, {"formula": "Nb", "share_of_atoms": 0.167}], "energy_above_that_mixture_meV_per_atom": 71}, "structure": {"cell": {"a": 2.964, "c": 10.951}, "sites": [["Ti", "2g", 0, 0, 0.3628], ["Ti", "2h", 0.5, 0.5, 0.1911], ["Nb", "1a", 0, 0, 0], ["Co", "1d", 0.5, 0.5, 0.5]], "relaxed_in": "r²SCAN", "before_relaxation": {"source": "a calculated one from the Alexandria database", "space_group": "P4/mmm", "cell": {"a": 2.972, "c": 10.864}, "sites": [["Ti", "2g", 0, 0, 0.3624], ["Ti", "2h", 0.5, 0.5, 0.1911], ["Nb", "1a", 0, 0, 0], ["Co", "1d", 0.5, 0.5, 0.5]]}}, "notes_on_the_results": {"notes": ["The magnetic order is undecided, since the lowest states are too close to rank with confidence."]}, "run_times": {"relaxation_and_ground_state": ["The learned potential PET-OMat, first guess at the structure, which DFT may not use (6 atoms): 7 s on 4 vCPUs (AMD EPYC).", "r²SCAN single point, 14 runs: from 8 s (6 atoms, 324 k-points, light settings) to 68 s (12 atoms, 216 k-points, spin-polarised, light settings) on 4 vCPUs, summing to 7.0 min.", "r²SCAN single point, 3 runs (spin-polarised): from 20 s (24 atoms, 128 k-points, light settings) to 46 s (24 atoms, 108 k-points, light settings) on 16 vCPUs, summing to 99 s.", "r²SCAN relaxation, 2 runs (spin-polarised): 9 s (6 atoms, 392 k-points, 6 steps) and 36 s (12 atoms, 576 k-points, 5 steps) on 16 vCPUs (AMD EPYC).", "r²SCAN single point with band energies (6 atoms, 1,152 k-points, bands at 207 k-points, spin-polarised): 12 s on 16 vCPUs (AMD EPYC).", "Together these used 70 vCPU-minutes."]}}